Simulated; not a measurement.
{"property": "how strain changes a hop's barrier", "host": "fcc Ag", "formula": "Ag", "defect": "an interstitial F", "symbol": "F_i", "method": "Plane-wave PAW DFT, in a supercell of 108 sites with 4×4×4 k-points, Methfessel–Paxton smearing of 0.2 eV and the defect's own symmetry, at 0 K and without vibrations, dispersion or spin–orbit coupling. The starts are the lowest form and the highest saddle of the lowest path for long-range travel that a search with elastic bands had found in r²SCAN, without strain and with an older build. PBEsol relaxed the atoms to 0.005 eV/Å without strain, and to 0.01 at each strain of the series. The saddle, to twice those forces, came from a minimum-mode search on 2×2×2 k-points that tested its curvature and order once but not its ends, and was mostly followed by relaxations across that mode and our own Newton steps along it. r²SCAN and RPBE each moved the atoms again, without strain. Each method has its own lattice and elastic constants, and its cutoff's middle is 510 eV in PBEsol, 570 eV in r²SCAN and 510 eV in RPBE. Each relaxed cell was searched for lower electronic states of that symmetry. A strained one starts from the unstrained structure and magnetic order, so another form may come lower under strain. Dipoles come from the stress less the perfect supercell's, averaged over the defect's own symmetry.", "known_error": "This kind missed its check against measurements. The main methods missed five measured migration volumes, all small and four of them in metals, by 93% of their mean size on average, and one in its sign. PBEsol came within 15% on average of ten activation volumes of diffusion in Cu, Ag, Au and Al, but those are mostly the vacancy's formation. Five interstitials' anisotropies at rest in bcc metals came within 4% on average, though four were measured only as one range. No compound or saddle's anisotropy was checked. The k-mesh suits the barrier and the migration volume, in which its error mostly cancels, but is coarse for each state's own relaxation volume and dipole. ", "definitions": "Strain and stress are positive in tension. The conventional cell's a lies along x and its b in the plane of x and y, and tensors are listed as xx, yy, zz, yz, xz and xy. The elastic dipole is minus the formation energy's slope in the strain, with the atoms' chemical potentials fixed. The relaxation volume is that energy's slope in the pressure, where 1 Å³ is 6.24 meV/GPa. It's the crystal's change of volume at a fixed number of sites. An atom's listed neighbours are only its nearest, and may leave out bonds that are over about a tenth longer. The barrier is the saddle's energy over the lowest form's, which needn't lie beside it, and leaves out the defect's formation. The migration dipole is the saddle's less the mean over the lowest form's orientations, and a positive migration volume means that pressure raises the barrier. Under biaxial strain the crystal is a film on the named plane with a free face, and under uniaxial stress a bar along the named direction with free sides, both by linear elasticity. Slopes are for the printed orientation under each equivalent plane or direction. The series takes at each sign the one that lowers the energy most, as if the defect could turn, and does so for the form and the saddle separately, so it gives the easiest copy of this hop, which needn't be enough for long-range travel. The barrier's slopes hold only while a strain splits the lowest form's orientations by less than kT.", "notes": ["In this host even 6×6×6 k-points leave a solute's relaxation volume somewhat uncertain. ", "In RPBE the program doubted the state or energy of the lowest form (carriers_across_gap)."], "host_crystal": {"space_group": "Fm-3m", "a_b_c_Å": {"PBEsol": [4.054, 4.054, 4.054], "r²SCAN": [4.105, 4.105, 4.105], "RPBE": [4.211, 4.211, 4.211]}, "volume_per_atom_Å3": {"PBEsol": 16.65, "r²SCAN": 17.29, "RPBE": 18.67}, "bulk_modulus_GPa": {"PBEsol": 119, "r²SCAN": 103, "RPBE": 74}, "elastic_constants_in_PBEsol_GPa": {"C11": 144, "C12": 106, "C44": 53}}, "lowest_form": {"structure_in_PBEsol": {"point_group_within_0.04_Å": "m-3m", "in_words": "One F lies between the sites, with 6 Ag at 2.29 Å.", "nearest_atoms_Å": ["F 0.00 0.00 0.00", "Ag -2.29 0.00 0.00", "Ag 2.29 0.00 0.00", "Ag 0.00 -2.29 0.00", "Ag 0.00 2.29 0.00", "Ag 0.00 0.00 -2.29", "Ag 0.00 0.00 2.29"]}, "Bader_charges_and_volumes_in_PBEsol": "F -0.72 e and 8.8 Å³", "elastic_dipole_eV": {"PBEsol": [12.5, 12.5, 12.5, 0.0, 0.0, 0.0], "r²SCAN": [11.4, 11.4, 11.4, 0.0, 0.0, 0.0], "RPBE": [9.9, 9.9, 9.9, 0.0, 0.0, 0.0]}, "relaxation_volume_Å3": {"PBEsol": 16.9, "r²SCAN": 17.7, "RPBE": 21.6}}, "saddle": {"structure_in_PBEsol": {"point_group_within_0.04_Å": "3m", "in_words": "One F lies between the sites, with 3 Ag at 2.13 Å and 1 Ag at 2.49 Å. The host's other largest moves are Ag by 0.48 Å, Ag by 0.48 Å and Ag by 0.48 Å.", "nearest_atoms_Å": ["F 0.00 0.00 0.00", "Ag 1.80 -0.81 0.81", "Ag -0.81 1.80 0.81", "Ag -0.81 -0.81 -1.80", "Ag 1.44 1.44 -1.44"]}, "Bader_charges_and_volumes_in_PBEsol": "F -0.71 e and 9.3 Å³", "elastic_dipole_eV": {"PBEsol": [14.0, 14.0, 14.0, 2.3, 2.3, -2.3], "r²SCAN": [12.7, 12.7, 12.7, 2.0, 2.0, -2.0], "RPBE": [11.1, 11.1, 11.1, 1.7, 1.7, -1.7]}, "relaxation_volume_Å3": {"PBEsol": 18.8, "r²SCAN": 19.8, "RPBE": 24.1}}, "hop": {"largest_moves_between_its_ends": "F by (1.0, 1.0, -1.0) Å", "barrier_eV": {"PBEsol": 0.3, "r²SCAN": 0.3, "RPBE": 0.21}, "migration_dipole_eV": {"PBEsol": [1.5, 1.5, 1.5, 2.3, 2.3, -2.3], "r²SCAN": [1.3, 1.3, 1.3, 2.0, 2.0, -2.0], "RPBE": [1.1, 1.1, 1.1, 1.7, 1.7, -1.7]}, "migration_volume_Å3": {"PBEsol": 2.0, "r²SCAN": 2.1, "RPBE": 2.5}, "slopes_of_the_barrier": {"meV_per_%_of_biaxial_strain": {"(1 1 1), (1 -1 -1), (1 -1 1)": {"PBEsol": 12, "r²SCAN": 11, "RPBE": 7}, "(1 1 -1)": {"PBEsol": -102, "r²SCAN": -92, "RPBE": -75}}, "meV_per_%_of_strain_under_uniaxial_stress": {"[1 0 0], [0 1 0], [0 0 1]": {"PBEsol": -2, "r²SCAN": -2, "RPBE": -2}}}, "classical_rates_with_an_assumed_prefactor_of_1e13_per_s": {"at_400_°C": {"log10_of_hops_per_s": {"PBEsol": 10.8, "r²SCAN": 10.8, "RPBE": 11.4}, "factor_at_1_GPa_of_pressure": {"PBEsol": 0.81, "r²SCAN": 0.8, "RPBE": 0.77}, "range_of_the_methods_in_decades": 0.6}}}, "agreement_of_the_methods": "Each of the defect's volumes and slopes has 3 methods. Of the 5 that aren't close to zero, they agree on every sign, and their range is a median 22% of the largest size.", "series_in_PBEsol": {"hydrostatic_pressure": {"volume_change_%": [-1.5, 0.0, 1.5], "pressure_GPa": [1.87, 0.0, -1.7], "lowest_form": {"mean_distance_from_F_to_its_6_nearest_Ag_Å": [2.275, 2.289, 2.302]}, "saddle": {"mean_distance_from_F_to_its_3_nearest_Ag_Å": [2.124, 2.135, 2.147]}, "barrier_eV": [0.318, 0.296, 0.274]}, "biaxial_strain_on_(1 1 1)_unless_another_is_named": {"strain_%": [-2.0, -1.0, 0.0, 1.0, 2.0], "stress_GPa": [-4.72, -2.18, 0.0, 1.84, 3.35], "volume_change_per_unit_strain": 1.12, "lowest_form": {"mean_distance_from_F_to_its_6_nearest_Ag_Å": [2.272, 2.279, 2.289, 2.3, 2.312]}, "saddle": {"plane": ["(1 1 1)", "(1 1 1)", null, "(1 1 -1)", "(1 1 -1)"], "mean_distance_from_F_to_its_3_nearest_Ag_Å": [2.132, 2.133, 2.135, 2.155, 2.175]}, "barrier_eV": [0.245, 0.277, 0.296, 0.21, 0.141]}, "uniaxial_stress_along_[1 0 0]_unless_another_is_named": {"strain_%": [-1.0, 0.0, 1.0], "stress_GPa": [-0.51, 0.0, 0.57], "volume_change_per_unit_strain": 0.15, "lowest_form": {"mean_distance_from_F_to_its_6_nearest_Ag_Å": [2.287, 2.289, 2.29]}, "saddle": {"mean_distance_from_F_to_its_3_nearest_Ag_Å": [2.134, 2.135, 2.137]}, "barrier_eV": [0.297, 0.296, 0.292]}}, "run_times": ["PBEsol relaxation and search for lower states of the perfect supercell, in the DFT code (108 atoms): 93 s on 16 vCPUs (AMD EPYC).", "PBEsol relaxation and search for lower states, in the DFT code (109 atoms): 823 s on 16 vCPUs (Intel Xeon).", "PBEsol relaxations and searches for lower states under strain of the perfect supercell, in the DFT code, 4 runs (108 atoms): 213 to 642 s each on 16 vCPUs (AMD EPYC).", "PBEsol relaxations and searches for lower states under strain, in the DFT code, 3 runs (109 atoms): 427 to 1,071 s each on 16 vCPUs (AMD EPYC, Intel Xeon).", "PBEsol saddle search, in the DFT code (109 atoms): 2,867 s on 16 vCPUs (Intel Xeon).", "PBEsol saddle search and search for lower states, in the DFT code, in which at least one calculation stopped for want of memory (109 atoms): 740 s on 16 vCPUs (Intel Xeon).", "PBEsol saddle search and search for lower states, in the DFT code (109 atoms): 369 s on 32 vCPUs (AMD EPYC).", "PBEsol saddle searches and searches for lower states under strain, in the DFT code, in which at least one calculation stopped for want of memory, 3 runs (109 atoms): 582 to 783 s each on 16 vCPUs (AMD EPYC, AMD EPYC 9755, Intel Xeon).", "PBEsol saddle searches and searches for lower states under strain, in the DFT code, 3 runs (109 atoms): 573 to 3,709 s each on 32 vCPUs (Intel Xeon).", "PBEsol saddle searches and searches for lower states under strain, in the DFT code, in which at least one calculation stopped for want of memory, 2 runs (109 atoms): 470 to 1,135 s each on 32 vCPUs (AMD EPYC, AMD EPYC 9755).", "r²SCAN relaxation and search for lower states of the perfect supercell, in the DFT code (108 atoms): 361 s on 16 vCPUs (Intel Xeon).", "r²SCAN relaxation and search for lower states, in the DFT code (109 atoms): 262 s on 16 vCPUs (AMD EPYC).", "r²SCAN saddle search and search for lower states, in the DFT code (109 atoms): 2,253 s on 16 vCPUs (Intel Xeon).", "RPBE relaxation and search for lower states of the perfect supercell, in the DFT code (108 atoms): 115 s on 16 vCPUs (Intel Xeon).", "RPBE relaxation and search for lower states, in the DFT code (109 atoms): 192 s on 16 vCPUs (AMD EPYC).", "RPBE saddle search and search for lower states, in the DFT code, in which at least one calculation stopped for want of memory (109 atoms): 720 s on 16 vCPUs (AMD EPYC 9755).", "RPBE saddle search and search for lower states, in the DFT code (109 atoms): 242 s on 32 vCPUs (Intel Xeon)."]}